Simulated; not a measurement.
{"formula": "TiW3", "space_group": "P4/mmm", "property": "phonon spectrum", "method": {"name": "harmonic phonons by finite displacements in r²SCAN", "program": "The DFT code for the forces and phonopy 4.13 for the interpolation, with our own scripts for the force constants and sums", "known_error": "In our tests on crystals that r²SCAN makes metals without moments, the entropy at 298 K was typically 2% from the measured one and at worst 13% too low (13 crystals), the highest optical frequency at Γ, without any longitudinal shift, typically 4% and at worst 14% (14), and the zone's boundary wasn't tested."}, "notes": ["The force constants are from frozen waves at 7 distinct wavevectors, on a superlattice that is at least 10 Å across.", "The electrons are smeared by 0.15 eV, which weakens any anomaly that comes from the Fermi surface.", "The sums over the modes are given whether or not the crystal survives to each temperature, and leave out anharmonicity, thermal expansion and the electrons' part.", "The k-points can move a metal's low modes far: in our tests a denser mesh raised one by half in one metal, and made a large imaginary one real in another.", "An instability that the Fermi surface causes between the calculated wavevectors could be missed, as could a weak one to a uniform strain.", "The Debye temperature is that of a Debye spectrum with the same mean frequency, and can lie far from the usual one, which rests on the sound waves.", "The dispersion's lines are in the reciprocal axes of the conventional cell, and run from Γ up to the wave that doubles the primitive cell. A point with * is interpolated, which is least sure for the lowest branches, and can make a real mode imaginary.", "The values leave out spin–orbit coupling."], "caution": "The crystal's structure or ground state is in some doubt; see the notes after the results.", "values": {"has_imaginary_modes": false, "highest_frequency_cm-1": 305, "optical_frequencies_at_gamma_cm-1": [142, 142, 157, 170, 196, 196, 278, 305, 305], "frequencies_at_zone_boundary_cm-1": {"X": [87, 90, 99, 111, 144, 148, 166, 167, 200, 246, 260, 296], "M": [116, 116, 117, 125, 125, 143, 143, 178, 182, 186, 284, 284], "Z": [120, 120, 135, 135, 158, 160, 160, 178, 192, 265, 265, 301], "R": [135, 138, 140, 141, 147, 153, 155, 186, 199, 248, 296, 301], "A": [138, 139, 139, 151, 154, 161, 173, 173, 204, 285, 303, 303]}, "dispersion_cm-1": {"(ζ, 0, 0)": {"ζ = 0": [0, 0, 0, 142, 142, 157, 170, 196, 196, 278, 305, 305], "ζ = 1/8*": [16, 27, 45, 140, 144, 154, 168, 194, 197, 274, 299, 303], "ζ = 1/4*": [37, 52, 87, 133, 142, 147, 167, 186, 198, 263, 284, 300], "ζ = 3/8*": [63, 76, 121, 121, 122, 152, 167, 174, 199, 251, 268, 297], "ζ = 1/2": [87, 90, 99, 111, 144, 148, 166, 167, 200, 246, 260, 296]}, "(ζ, ζ, 0)": {"ζ = 0": [0, 0, 0, 142, 142, 157, 170, 196, 196, 278, 305, 305], "ζ = 1/8*": [20, 23, 70, 139, 144, 152, 166, 193, 195, 269, 296, 301], "ζ = 1/4*": [51, 52, 125, 130, 139, 149, 154, 183, 192, 243, 281, 293], "ζ = 3/8*": [87, 90, 123, 124, 140, 141, 164, 169, 185, 208, 280, 286], "ζ = 1/2": [116, 116, 117, 125, 125, 143, 143, 178, 182, 186, 284, 284]}, "(0, 0, ζ)": {"ζ = 0": [0, 0, 0, 142, 142, 157, 170, 196, 196, 278, 305, 305], "ζ = 1/8*": [26, 26, 68, 144, 144, 157, 176, 192, 192, 276, 300, 300], "ζ = 1/4*": [55, 55, 125, 149, 149, 156, 179, 179, 188, 278, 289, 289], "ζ = 3/8*": [91, 91, 154, 154, 157, 161, 161, 162, 194, 273, 273, 292], "ζ = 1/2": [120, 120, 135, 135, 158, 160, 160, 178, 192, 265, 265, 301]}}, "density_of_states": {"bin_width_cm-1": 20, "percent_of_modes": [0, 1, 1, 2, 4, 7, 12, 24, 13, 10, 1, 1, 3, 6, 14, 1]}, "mean_frequency_cm-1": 177, "mean_frequency_by_element_cm-1": {"Ti": 265, "W": 148}, "debye_temperature_of_the_mean_frequency_K": 340, "widest_gap_cm-1": 0, "zero_point_energy_meV_per_atom": 32.9, "vibrational_free_energy_meV_per_atom": {"50 K": 33, "100 K": 30, "200 K": 12, "298 K": -15, "600 K": -143, "1000 K": -372}, "vibrational_entropy_J_per_K_mol_atoms": {"50 K": 2.4, "100 K": 9.6, "200 K": 22.6, "298 K": 31.6, "600 K": 48.4, "1000 K": 61.0}, "isochoric_heat_capacity_J_per_K_mol_atoms": {"50 K": 5.9, "100 K": 15.1, "200 K": 21.6, "298 K": 23.3, "600 K": 24.5, "1000 K": 24.8}, "isochoric_specific_heat_at_298_K_J_per_g_K": 0.156, "mean_on_site_force_constant_N_per_m": {"Ti": 205, "W": 254}, "rms_displacement_along_one_axis_at_298_K_Å": {"Ti": 0.062, "W": 0.055}, "rms_displacement_along_one_axis_at_0_K_Å": {"Ti": 0.038, "W": 0.026}, "rms_displacement_by_axis_at_298_K_Å": {"Ti": {"c": 0.063, "perpendicular to c": 0.061}, "W": {"c": 0.055, "perpendicular to c": 0.055}}}, "structure": {"cell": {"a": 4.479, "c": 3.147}, "sites": [["Ti", "1a", 0, 0, 0], ["W", "1c", 0.5, 0.5, 0], ["W", "2e", 0, 0.5, 0.5]], "relaxed_in": "r²SCAN", "starting_structure": "a calculated one from the Alexandria database"}, "ground_state": {"method": "r²SCAN", "program": "dft", "energy_above_hull_meV_per_atom": 59, "magnetic_order": "none"}, "notes_on_the_results": {"notes": ["The zone's boundary is listed only where a wave doubles the cell. The softest mode there has 100% of its kinetic energy on W, and moves the atoms mostly along c. W moves furthest.", "The spectrum has no gap wider than 6 cm⁻¹.", "The remaining notes are on the crystal's structure and ground state.", "Another structure of this formula, one built by analogy with a form of TiMo₃, in space group Immm, lies 36 meV per atom below the crystal."]}, "run_times": {"this_property": ["r²SCAN single point (4 atoms, 2,800 k-points): 21 s on 4 vCPUs (Intel Xeon).", "r²SCAN single point, 19 runs: from 20 s (4 atoms, 2,800 k-points) to 99 s (16 atoms, 700 k-points) on 16 vCPUs, summing to 15 min.", "phonopy, phonon spectrum and thermal properties from given force constants (4 atoms): 2 s on 4 vCPUs (Intel Xeon).", "phonopy, phonon density of states from given force constants (4 atoms): 1 s on 4 vCPUs (Intel Xeon).", "phonopy, phonon dispersion from given force constants (4 atoms): 1 s on 4 vCPUs (Intel Xeon).", "Together these used 4.0 vCPU-hours."]}}